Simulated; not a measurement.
{"formula": "Co(SO4)2", "space_group": "C2/m", "property": "infrared spectrum", "method": {"name": "r²SCAN+U+rVV10 (U = 2.3 eV on Co), from the harmonic vibrations at Γ and the Born charges, with those charges from Berry phases, and with the electronic permittivity in HSE06", "program": "dft", "known_error": "In our tests of r²SCAN on 200 measured infrared and Raman lines of 41 crystals, half of the frequencies were within 1.6% and nine in ten within 7%, soft ones worst, but no intensity was compared with a measurement; none of those tests was on a magnet."}, "notes": ["In our tests HSE06's electronic permittivity was 5% below the measured one in MnO, and 7 to 25% below PBEsol+U's in four oxides.", "By symmetry, the optical modes are 9Ag + 6Bg, seen in Raman spectra alone; and 6Au + 9Bu, seen in infrared spectra alone.", "Only a few kinds of bond are examined in naming a mode's motion, so it may also stretch others.", "The lines are at their harmonic, transverse frequencies. Stability away from Γ wasn't calculated. Intensities are areas, averaged over directions and for a mole of the formula as it's written. A relative one has the largest as 100, and is null where symmetry forbids the line. Brackets give the direction of the field that is absorbed. Only the main shares of the kinetic energy are given.", "The remaining notes are on the crystal's structure and ground state.", "In our tests on oxides, the gap in r²SCAN with a U missed measured ones by 0.5 eV on average, and was about as often too wide as too narrow.", "r²SCAN+U+rVV10 can choose the wrong magnetic order, or give one to a crystal that really has none."], "caution": "The crystal's structure or ground state is in some doubt; see the notes after the results.", "values": {"infrared_active_lines": 15, "strongest_line_cm-1": 967, "its_intensity_km_per_mol": 3133, "total_intensity_km_per_mol": 8941, "highest_polar_longitudinal_frequency_cm-1": 1344, "lines": [{"frequency_cm-1": 73, "symmetry": "Bg", "relative_intensity": null, "raman_active": true, "kinetic_energy": "O 75%, S 25%", "motion": "shifts SO₄ groups"}, {"frequency_cm-1": 151, "symmetry": "Au (∥ b)", "relative_intensity": 0, "raman_active": false, "kinetic_energy": "O 77%, Co 20%", "motion": "turns SO₄ groups"}, {"frequency_cm-1": 179, "symmetry": "Ag", "relative_intensity": null, "raman_active": true, "kinetic_energy": "O 72%, S 28%", "motion": "shifts SO₄ groups"}, {"frequency_cm-1": 203, "symmetry": "Ag", "relative_intensity": null, "raman_active": true, "kinetic_energy": "O 88%"}, {"frequency_cm-1": 220, "symmetry": "Bg", "relative_intensity": null, "raman_active": true, "kinetic_energy": "O 91%", "motion": "turns SO₄ groups"}, {"frequency_cm-1": 238, "symmetry": "Bu (⊥ b)", "relative_intensity": 10, "raman_active": false, "kinetic_energy": "O 94%", "motion": "turns SO₄ groups"}, {"frequency_cm-1": 267, "symmetry": "Au (∥ b)", "relative_intensity": 0, "raman_active": false, "kinetic_energy": "O 83%, Co 16%", "motion": "turns SO₄ groups"}, {"frequency_cm-1": 270, "symmetry": "Ag", "relative_intensity": null, "raman_active": true, "kinetic_energy": "O 73%, S 27%", "motion": "shifts SO₄ groups"}, {"frequency_cm-1": 306, "symmetry": "Bg", "relative_intensity": null, "raman_active": true, "kinetic_energy": "O 88%"}, {"frequency_cm-1": 322, "symmetry": "Bu (⊥ b)", "relative_intensity": 34, "raman_active": false, "kinetic_energy": "Co 65%, O 28%"}, {"frequency_cm-1": 342, "symmetry": "Bg", "relative_intensity": null, "raman_active": true, "kinetic_energy": "O 96%", "motion": "bends SO₄ groups"}, {"frequency_cm-1": 384, "symmetry": "Au (∥ b)", "relative_intensity": 0, "raman_active": false, "kinetic_energy": "O 96%", "motion": "bends SO₄ groups"}, {"frequency_cm-1": 415, "symmetry": "Au (∥ b)", "relative_intensity": 0, "raman_active": false, "kinetic_energy": "O 46%, S 30%, Co 24%"}, {"frequency_cm-1": 487, "symmetry": "Bu (⊥ b)", "relative_intensity": 2, "raman_active": false, "kinetic_energy": "Co 49%, O 37%"}, {"frequency_cm-1": 529, "symmetry": "Ag", "relative_intensity": null, "raman_active": true, "kinetic_energy": "O 92%", "motion": "bends SO₄ groups"}, {"frequency_cm-1": 554, "symmetry": "Bu (⊥ b)", "relative_intensity": 5, "raman_active": false, "kinetic_energy": "O 78%, S 18%", "motion": "bends SO₄ groups"}, {"frequency_cm-1": 565, "symmetry": "Ag", "relative_intensity": null, "raman_active": true, "kinetic_energy": "O 79%, S 21%", "motion": "bends SO₄ groups"}, {"frequency_cm-1": 565, "symmetry": "Bu (⊥ b)", "relative_intensity": 56, "raman_active": false, "kinetic_energy": "O 80%, Co 17%", "motion": "bends SO₄ groups"}, {"frequency_cm-1": 571, "symmetry": "Bg", "relative_intensity": null, "raman_active": true, "kinetic_energy": "O 89%", "motion": "bends SO₄ groups"}, {"frequency_cm-1": 596, "symmetry": "Au (∥ b)", "relative_intensity": 2, "raman_active": false, "kinetic_energy": "O 86%", "motion": "bends SO₄ groups"}, {"frequency_cm-1": 618, "symmetry": "Bu (⊥ b)", "relative_intensity": 39, "raman_active": false, "kinetic_energy": "O 54%, S 35%", "motion": "bends SO₄ groups"}, {"frequency_cm-1": 635, "symmetry": "Ag", "relative_intensity": null, "raman_active": true, "kinetic_energy": "O 76%, S 24%", "motion": "bends SO₄ groups"}, {"frequency_cm-1": 904, "symmetry": "Ag", "relative_intensity": null, "raman_active": true, "kinetic_energy": "O 95%", "motion": "stretches S–O"}, {"frequency_cm-1": 905, "symmetry": "Bg", "relative_intensity": null, "raman_active": true, "kinetic_energy": "O 59%, S 41%", "motion": "stretches S–O antisymmetrically"}, {"frequency_cm-1": 917, "symmetry": "Bu (⊥ b)", "relative_intensity": 8, "raman_active": false, "kinetic_energy": "O 94%", "motion": "stretches S–O"}, {"frequency_cm-1": 918, "symmetry": "Au (∥ b)", "relative_intensity": 6, "raman_active": false, "kinetic_energy": "O 61%, S 36%", "motion": "stretches S–O antisymmetrically"}, {"frequency_cm-1": 967, "symmetry": "Bu (⊥ b)", "relative_intensity": 100, "raman_active": false, "kinetic_energy": "O 70%, S 29%", "motion": "stretches S–O antisymmetrically"}, {"frequency_cm-1": 977, "symmetry": "Ag", "relative_intensity": null, "raman_active": true, "kinetic_energy": "O 64%, S 36%", "motion": "stretches S–O antisymmetrically"}, {"frequency_cm-1": 1312, "symmetry": "Ag", "relative_intensity": null, "raman_active": true, "kinetic_energy": "O 62%, S 38%", "motion": "stretches S–O antisymmetrically"}, {"frequency_cm-1": 1314, "symmetry": "Bu (⊥ b)", "relative_intensity": 22, "raman_active": false, "kinetic_energy": "O 62%, S 38%", "motion": "stretches S–O antisymmetrically"}]}, "structure": {"cell": {"a": 9.057, "b": 6.749, "c": 4.431, "beta": 99.01}, "sites": [["Co", "2a", 0, 0, 0], ["S", "4i", 0.195, 0, 0.6532], ["O", "4i", 0.1683, 0, 0.3095], ["O", "4i", 0.3521, 0, 0.7473], ["O", "8j", 0.1101, 0.1693, 0.7747]], "relaxed_in": "r²SCAN+U+rVV10 (U = 2.3 eV on Co)", "starting_structure": "a calculated one from the Alexandria database"}, "ground_state": {"method": "r²SCAN+U+rVV10", "program": "dft", "energy_above_hull_meV_per_atom": 150, "magnetic_order": "antiferromagnetic"}, "notes_on_the_results": {"notes": ["The Born charges, as means over directions and each element's atoms, are 2.68 for Co, 3.57 for S and −1.23 for O. A line's dipole needn't follow from the mean Born charges, since their principal values run from 1.03 to 4.76 for Co, from 1.55 to 7.55 for S and from −3.53 to −0.23 for O.", "The remaining notes are on the crystal's structure and ground state.", "The crystal's relaxation moved far from the starting structure."]}, "run_times": {"this_property": ["r²SCAN+U+rVV10 finite-difference Γ-point phonons with their ground state (22 atoms, 100 k-points, spin-polarised): 5.6 min on 16 vCPUs (AMD EPYC).", "r²SCAN+U+rVV10 single point with Berry-phase polarisation, 21 runs (22 atoms, 245 k-points, spin-polarised): 17 to 72 s each on 16 vCPUs (AMD EPYC), summing to 17 min.", "HSE06 single point (22 atoms, 30 k-points, spin-polarised): 5.9 min on 16 vCPUs (AMD EPYC).", "HSE06 DFPT permittivity and Born charges with their ground state (22 atoms, 30 k-points, further k-points of its own for the field's response, spin-polarised): 4.5 min on 32 vCPUs (AMD EPYC).", "Together these used 10 vCPU-hours."]}}